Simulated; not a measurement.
{"formula": "Ba2BiGaO6", "space_group": "Fm-3m", "property": "electron–phonon coupling and superconductivity", "method": {"name": "An attempt at harmonic phonons and their coupling to the electrons by linear response in PBEsol, with spin–orbit coupling", "program": "dft", "known_error": "In our tests on 11 heavy superconductors it gave 0.4 to 3.4 times the measured transition temperatures, and typically 0.8 times."}, "notes": ["The second relaxation has no spin–orbit coupling.", "It's in PBEsol since we don't run r²SCAN's linear response with spin–orbit coupling."], "caution": "The crystal's structure or ground state is in some doubt; see the notes after the results.", "values": {"electron_phonon_coupling_lambda": null, "superconducting_temperature_K": null}, "structure": {"cell": {"a": 8.225}, "sites": [["Ba", "8c", 0.25, 0.25, 0.25], ["Bi", "4a", 0, 0, 0], ["Ga", "4b", 0.5, 0.5, 0.5], ["O", "24e", 0.2562, 0, 0]], "relaxed_in": "r²SCAN", "starting_structure": "a calculated one from the Alexandria database"}, "ground_state": {"method": "r²SCAN", "program": "dft", "energy_above_hull_meV_per_atom": 5, "magnetic_order": "none"}, "notes_on_the_results": {"notes": ["No value is given. In PBEsol it has an imaginary harmonic phonon, of 7.6i meV at Γ. The crystal may distort, or be held by its atoms' own motion, or the functional may be wrong. Over the three modes of that frequency, O has 100% of the atoms' mean square displacement. Of the mean square motion between O and its nearest neighbours (Bi and Ga), nearly all is across the bonds. The run stops at the first phonon past about 2.5i meV, so any that it hadn't reached may be more strongly imaginary. For the linear response, the crystal was first relaxed again in PBEsol, where its volume is 0.7% smaller.", "The remaining notes are on the crystal's structure and ground state.", "The ground state's bands, in r²SCAN, touch or overlap only slightly, and that functional can close a real gap."]}, "run_times": {"this_property": ["PBEsol single point, 2 runs (10 atoms): 6 s (4×4×4 k-mesh) and 11 s (9×9×9 k-mesh) on 4 vCPUs (Intel Xeon).", "PBEsol relaxation (10 atoms, 7×7×7 k-mesh, 5 steps): 11 s on 4 vCPUs (Intel Xeon).", "PBEsol+SOC DFPT electron–phonon coupling with its ground state, Boltzmann resistivity and Eliashberg equations, stopped early after an imaginary phonon (10 atoms, 6×6×6 k-mesh, 2×2×2 q-mesh): 4.0 min on 60 vCPUs (Intel Xeon).", "Together these used 4.0 vCPU-hours."]}}